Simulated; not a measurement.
{"formula": "MgVSiO5", "space_group": "Cc", "property": "effective masses", "method": {"name": "r²SCAN+U without spin–orbit coupling or phonons, as the bare bands' conductivity masses, averaged over each edge's carriers at 300 K", "program": "The DFT code and BoltzTraP2 26.3.1"}, "notes": ["A carrier's mass is the harmonic mean over directions.", "The distance to the next band is the least at one k-point, among the states within 0.1 eV of the edge.", "A density-of-states mass is that of one band with both spins which would hold as many carriers.", "The moments are held in their order, which a real crystal may have lost at 300 K. Another order, even of nearly the same energy, can halve or double a heavy mass.", "These masses can depend strongly on the U, and with the same U two codes differed by a quarter in one of our tests. Real carriers in such a crystal may hop as small polarons, which are left out.", "Coordinates of k are in the reciprocal axes of the conventional cell.", "The remaining notes are on the crystal's structure and ground state.", "r²SCAN+U can choose the wrong magnetic order, or give one to a crystal that really has none.", "A U can give moments to a compound with one d electron that really has none, as it does the metal SrVO₃, and VO₂, whose ions really pair."], "caution": "Some of these results are doubtful; see the notes after them.", "values": {"electron_mass_mₑ": 3.1, "electron_masses_by_direction_mₑ": {"at 3° from c": 1.4, "at 3° from the normal to the bc plane": 8.3, "along b": 8.5}, "electron_density_of_states_mass_mₑ": 2.4, "effective_density_of_conduction_states_at_300_K_per_cm3": 9.5e+19, "conduction_bottom_at": "zone-boundary point k = (0, 1, 0)", "distance_to_the_next_conduction_band_of_its_spin_eV": 0.06, "distance_to_the_conduction_bottom_of_the_other_spin_eV": 0.79, "hole_mass_mₑ": 4.6, "hole_masses_by_direction_mₑ": {"at 4° from the normal to the bc plane": 2.4, "along b": 4.9, "at 4° from c": 28}, "hole_density_of_states_mass_mₑ": 4.4, "effective_density_of_valence_states_at_300_K_per_cm3": 2.3e+20, "valence_top_at": "zone-boundary point k = (0, 1, 0)", "distance_to_the_next_valence_band_of_its_spin_eV": 0.01, "distance_to_the_valence_top_of_the_other_spin_eV": 1.4}, "structure": {"cell": {"a": 6.04, "b": 8.454, "c": 7.012, "beta": 112.55}, "sites": [["Mg", "4a", 0, 0.1711, 0], ["V", "4a", 0.0109, 0.4819, 0.3189], ["Si", "4a", 0.0126, 0.1903, 0.5923], ["O", "4a", 0.0037, 0.4148, 0.0903], ["O", "4a", 0.1538, 0.3015, 0.4869], ["O", "4a", 0.1954, 0.0948, 0.7919], ["O", "4a", 0.347, 0.442, 0.9335], ["O", "4a", 0.3664, 0.1985, 0.2003]], "relaxed_in": "r²SCAN+U (U = 1 eV on V)", "starting_structure": "a calculated one from the Alexandria database"}, "ground_state": {"method": "r²SCAN+U", "program": "dft", "energy_above_hull_meV_per_atom": 56, "magnetic_order": "ferromagnetic", "kind_of_order_is_decided_in_this_method": false}, "notes_on_the_results": {"notes": ["The gap of these bands, 1.34 eV, is well under HSE06's, 2.93, but HSE06 can overstate the gaps of such compounds, so either may be the nearer.", "The remaining notes are on the crystal's structure and ground state.", "The crystal's relaxation moved far from the starting structure.", "Another structure of this formula, one from the Materials Project in space group P1, lies 10 meV per atom below the crystal.", "The magnetic order is undecided, since the lowest states are too close to rank with confidence.", "The gap depends on the order: in r²SCAN+U and on the same k-points, another state, with opposed spins and no net moment, has a gap that is 0.19 eV wider."], "on_the_method": {"known_error": "We have no test on magnets or on bands as narrow as its electrons' and holes', whose masses depend strongly on the functional and the U, and whose real carriers often hop as small polarons."}}, "run_times": {"this_property": ["r²SCAN+U single point with band energies, 5 runs (16 atoms, 360 k-points, spin-polarised): from 33 s (bands at 114 k-points) to 60 s (bands at 320 k-points) on 16 vCPUs (AMD EPYC), summing to 4.0 min.", "BoltzTraP2, band interpolation and Boltzmann transport (16 atoms, 5 bands, 526 irreducible k-points): 13 s on 4 vCPUs (AMD EPYC).", "Together these used 64 vCPU-minutes."]}}